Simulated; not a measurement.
{"formula": "LaAg2IrO6", "space_group": "P2_1/c", "property": "orbital make-up of the electronic states", "method": {"name": "r²SCAN, with Löwdin's projections of the states", "program": "our DFT code", "known_error": "In our tests on 61 crystals, our DFT code and VASP agreed within 0.05 eV on a centre and 1 point on a share nine times in ten, but another choice of orbitals often changes a share by 10 to 60% of itself, and typically moves a centre by 0.1 eV, or by 0.3 for an early metal's d and 0.7 for a metal's p."}, "notes": ["Our DFT code projects the states on free atoms' orbitals, made orthogonal by Löwdin's method, and our own script averages over energy, so counts and shares are approximate.", "A shell's centre is the mean energy of the middle 80% of its filled states, over all its element's atoms, and its marks are the means around their 10% and 90% points. Its count includes its share of the bonds, so a formally empty shell has one too.", "What a shell has below the lowest energy that is counted, as in the 2s bands of N, O and F, is left out, so its count can be short.", "Energies are from the Fermi level, and states are counted down to −12 eV. A shell may have gaps between its marks, so its centre is a mean and needn't be a level. Weight in a distant band can pull a mark far out, and the centre too.", "Densities of states are of both spins, and are converged to about 5%, except beside narrow peaks and in dips. Those at the Fermi level are averaged over about 0.1 eV, so beside a steep edge they take in its tail.", "The rest of the states lies in shells that aren't named, such as most elements' outer s, or in no orbital, as between the atoms. Most metals' empty p shells aren't projected on, so their neighbours' counts and shares take in part of that weight.", "The d shell of La is wide enough to take in part of the neighbours' states, so its weight in the filled states and at the Fermi level can be too high.", "The f shell of La is empty in the free atom, so its count is mixed in from other states, and its weight in the filled states and at the Fermi level depends much on the projection.", "These states are calculated without spin–orbit coupling, which would split Ir 5d.", "The remaining notes are on the crystal's structure and ground state.", "Without a U, r²SCAN can turn an insulating oxide or halide with moments into a metal.", "The magnetic orders were compared without spin–orbit coupling, which is strong on Ir, and can change which is lowest.", "r²SCAN can give a metal moments that are too large, or that the real one lacks, and can choose the wrong order."], "structure": {"cell": {"a": 5.739, "b": 5.719, "c": 9.986, "beta": 124.67}, "sites": [["Ag", "4e", 0.2374, 0.0216, 0.7443], ["La", "2a", 0, 0, 0], ["Ir", "2d", 0.5, 0, 0.5], ["O", "4e", 0.1891, 0.071, 0.2809], ["O", "4e", 0.2449, 0.6474, 0.0377], ["O", "4e", 0.4263, 0.2123, 0.0644]], "relaxed_in": "r²SCAN", "starting_structure": "a calculated one from the Alexandria database"}, "values": {"filled_shells": {"Ag 4d": {"electrons_per_atom": 9.7, "centre_eV": -2.58, "lower_mark_eV": -4.2, "upper_mark_eV": -1.0}, "La 5d": {"electrons_per_atom": 1.2, "centre_eV": -3.66, "lower_mark_eV": -6.6, "upper_mark_eV": -1.0}, "La 4f": {"electrons_per_atom": 0.2, "centre_eV": -2.5, "lower_mark_eV": -5.4, "upper_mark_eV": -0.6}, "Ir 5d": {"electrons_per_atom": 6.0, "centre_eV": -5.31, "lower_mark_eV": -6.9, "upper_mark_eV": -0.8}, "O 2p": {"electrons_per_atom": 4.8, "centre_eV": -3.29, "lower_mark_eV": -6.4, "upper_mark_eV": -0.8}}, "states_at_the_fermi_level_per_eV_per_atom": 0.4, "mean_states_per_eV_per_atom_in_ranges_from_the_fermi_level": {"−1.5 to 0 eV": 0.74, "−0.3 to 0 eV": 0.46, "0 to 0.3 eV": 0.37, "0 to 1.5 eV": 0.27}, "shares_at_the_fermi_level_percent": {"O 2p": 52, "Ir 5d": 26, "Ag 4d": 15, "La 5d": 2, "La 4f": 1, "the rest": 4}, "states_at_the_fermi_level_per_eV_per_atom_of_its_element": {"Ag 4d": 0.31, "La 5d": 0.069, "La 4f": 0.039, "Ir 5d": 1.05, "O 2p": 0.35}}, "ground_state": {"method": "r²SCAN", "program": "our DFT code", "energy_above_hull_meV_per_atom": 89, "magnetic_order": "antiferromagnetic"}, "notes_on_the_results": {"notes": ["Within 1.5 eV of the Fermi level the density of states, per eV and atom and averaged over about 0.1 eV, is highest (1.06) at −0.90 eV. Within 1.5 eV of the Fermi level it is lowest (0.000) at the upper end of that range."]}, "run_times": {"this_property": ["Our DFT code, r²SCAN single point with density of states (40 atoms, 96 k-points, 588-point k-mesh for the density of states, spin-polarised): 7.8 min on 16 vCPUs (AMD EPYC)."]}}